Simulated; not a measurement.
{"fragment": "CO", "formula": "CO", "covered_by": "Cl*, 4 in the cell, or 2.4 a nm²", "face": "tetragonal MoSi₂(112)", "about": "Part of a network of reactions for the thermal atomic layer deposition of MoSi2 on itself. The slab was cut from the crystal at rev-vdW-DF2's lattice (a = 3.215, c = 7.867 Å), and is 8.3 Å thick, with its lowest 57% of atoms held and Si outermost. In rev-vdW-DF2 it had the lowest surface energy of 19 endings of 9 low-index faces that aren't polar, each in its smallest cell, at chemical potentials midway between those of the film's equilibria with its two neighbouring solids. In rev-vdW-DF2's tests of this slab with Cl, CO and an adatom, a finer k-mesh than the energies' moved an energy of adsorption by up to 0.02 eV (1.8%), a wider cell (where the site was the same) by 0.03 eV (2.3%), and more held layers by 0.09 eV (7.4%), where the percentages are of those energies' mean size. Its outer atoms shift off their symmetric places, in patterns that lie within 0.02 eV a cell of one another. The film is taken to be this form of the crystal, though it may grow in another, or be amorphous.", "method": "Plane-wave PAW DFT in our DFT code. rev-vdW-DF2 made the structures and vibrations, from starts that learned potentials proposed, and r²SCAN+rVV10, optB88-vdW and RPBE are single points on those structures. optB88-vdW is close kin to rev-vdW-DF2, so their agreement shows little. RPBE has no dispersion, so it binds large fragments too weakly, to the slab and to each other. A star marks what is adsorbed. Energies are electronic, with no zero-point energy unless they say so. PET-MAD ran with D3 dispersion. The slab is Mo32Si80, with its lowest 64 atoms held, in a cell of 1.65 nm² by 25 Å, with a dipole correction. Its k-mesh is 2×2 shifted for structures and 2×2 shifted for energies, which are extrapolated from a Gaussian smearing of 0.2 eV. Each energy had a search for lower electronic states. rev-vdW-DF2's also tested for a magnet, and the other methods have spin only where it found one. In a bond or a structure the slab's atoms are marked (s) and the layer's (l), and z is from the slab's highest atom under the layer alone. Atoms count as bonded within 1.22 times the sum of their covalent radii plus 0.1 Å, and hollows of different stacking aren't told apart. Wavenumbers are with the slab held still, so by the reduced mass the stretch of a bond to one of its atoms is too low, by up to about half where that atom is much the lighter. The layer is held still too, so the stretch of a heavy atom's bond to one of its light atoms can be several times too low. The layer's copies are spectators, and whatever the equation names is added to them. Every structure has that same count, which stay whole on the slab but are arranged anew, and its energy is taken against the layer alone, as its own search arranged it, which needn't be the lowest way. What is added can squeeze the spectators into the rest of a small cell, which can cost more than on a wide face at this coverage. Only a metal atom that is added, bare or in a complex, may bond to spectators, and not if one of its ligands is their like. Any other bond to one counts as another species, and so as another step. Whether such a layer would form, or last at a process's temperature, isn't tested here.", "the_layer_alone_in_rev-vdW-DF2": {"copies_by_their_bonds": {"Cl to 1 Si": 4}}, "known_errors": ["Against 9 binding energies of H, O and small molecules on Ru, Rh and Ir, derived from measurements, the mean absolute error was 0.33 eV (29% of the mean size) in rev-vdW-DF2, 0.49 (43%) in r²SCAN+rVV10, 0.33 (29%) in optB88-vdW and 0.29 (25%) in RPBE. In rev-vdW-DF2, all of them were too strong. RPBE's error is mostly that of NH₃ and two alkanes, which it binds too weakly or not at all. In rev-vdW-DF2, 7 differences between them of over 0.2 eV (0.61 on average) were 25% off, and 100% had the right sign. So rev-vdW-DF2 missed our pass mark (0.2 eV and 25%, with differences under 50% off and 85% right in sign). Trends between faces are barely tested. No measured case had a halogen, a precursor or a large ligand, or was on Mo or a compound.", "That check is of clean faces. Among spectators only two values were checked, water's binding among O on Ru and CO's barrier to burning among O on Rh (with 0.44 of a layer, against the measured 0.5), and the mean absolute error was 0.18 eV (20% of the mean size) in rev-vdW-DF2, 0.33 (37%) in r²SCAN+rVV10, 0.18 (21%) in optB88-vdW and 0.27 (30%) in RPBE. These are too few for a pass.", "A lower arrangement may exist. A fragment that is no step's reactant has seldom had such a start.", "Of 161 random states and tops on covered faces, a search twice as long from another seed found one lower by over 0.1 eV for 29 (18%), by 1.12 eV at most, and only a higher one for 25. It found one for 1 of the 2 that had none.", "In 14 random cases with no spin in the narrower cells, VASP's r²SCAN+rVV10 gave the saddles' heights over their two ends within 0.008 eV of this program's on average (1.0% of their mean size), and 0.04 eV at worst."], "search": "The learned potential PET-MAD relaxed 56 starts, and then 32 changes to the lowest. Another learned potential relaxed the lowest again. DFT relaxed 4 of the proposed structures.", "reaction": "CO(g) → CO*", "its_energy_eV": {"covered": {"rev-vdW-DF2": -1.04, "r²SCAN+rVV10": -1.13, "optB88-vdW": -1.01, "RPBE": -0.49, "range": "0.64 eV, 70% of their mean size (0.12 eV without RPBE)", "signs": "agree"}, "clean": {"rev-vdW-DF2": -0.76, "r²SCAN+rVV10": -0.72, "optB88-vdW": -0.73, "RPBE": -0.32}}, "rise_from_the_clean_face_eV": {"rev-vdW-DF2": -0.28, "r²SCAN+rVV10": -0.42, "optB88-vdW": -0.27, "RPBE": -0.17, "range": "0.25 eV, 88% of their mean size (0.15 eV without RPBE)", "signs": "agree"}, "in_rev-vdW-DF2": {"bonded": "C to 1 Mo", "bonded_on_the_clean_face": "C to 1 Mo", "bonds_to_the_slab_Å": {"C1–Mo(s)": [2.01]}, "own_bonds_Å": {"C1–O2": 1.16}, "bader_charge_e": -0.42, "bader_charges_e": {"C1": 0.68, "O2": -1.1}, "work_function_eV": {"the_layer_alone": 5.33, "with_it": 5.37}, "wavenumbers_cm-1": "70 139 394 425 450 1904", "to_the_nearest_spectators_Å": ["C1–Cl(l) 3.15", "O2–Cl(l) 4.45", "C1–Cl(l) 5.78"], "structure_Å": "C1 0.00 0.00 0.84; O2 -0.25 0.02 1.97; Mo(s) 0.46 -0.12 -1.12; Cl(l) 2.50 1.45 2.10; Cl(l) -4.44 1.50 2.11; Cl(l) 2.22 -5.19 2.11"}, "notes": ["Some of the clean face's values are from a cell of another width."], "run_times": ["a search for a fragment's layers with the learned potential PET-MAD (136 atoms): 4,446 s on 16 vCPUs (AMD EPYC).", "anneals by molecular dynamics, and relaxations with a learned potential, and not DFT (116 atoms): 113 s on one shared H100.", "relaxations with a learned potential, and not DFT, 2 runs (116 to 118 atoms): 2 s each on one shared H100.", "rev-vdW-DF2 relaxation of a slab in our DFT code, 9 runs (116 to 118 atoms): 86 to 299 s each on 16 vCPUs (AMD EPYC, Intel Xeon).", "rev-vdW-DF2 single point on a slab in our DFT code, with a search for lower electronic states, 3 runs (116 to 118 atoms): 37 to 213 s each on 16 vCPUs (AMD EPYC, Intel Xeon).", "a search for a fragment's poses with the learned potential PET-MAD (114 atoms): 265 s on 16 vCPUs (AMD EPYC).", "a search for a fragment's poses among spectators with the learned potential PET-MAD (118 atoms): 320 s on 16 vCPUs (Intel Xeon).", "r²SCAN+rVV10 single point on a slab in our DFT code, with a search for lower electronic states, 2 runs (116 to 118 atoms): 75 to 325 s each on 16 vCPUs (AMD EPYC, Intel Xeon).", "optB88-vdW single point on a slab in our DFT code, with a search for lower electronic states, 2 runs (116 to 118 atoms): 34 to 51 s each on 16 vCPUs (AMD EPYC).", "RPBE single point on a slab in our DFT code, with a search for lower electronic states, 2 runs (116 to 118 atoms): 22 to 41 s each on 16 vCPUs (AMD EPYC).", "rev-vdW-DF2 force constants of an adsorbate by finite differences in our DFT code (118 atoms): 523 s on 16 vCPUs (Intel Xeon)."]}